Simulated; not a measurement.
{"formula": "CuZn", "space_group": "Pm-3m", "property": "a calculation that gave no result", "of": {"calculation": "a search for hops in a learned potential", "settings": {"ion": "Cu", "by": "vacancy"}}, "method": {"name": "a search for hops in a learned potential, for the crystal as relaxed in r²SCAN", "program": "UPET 0.3.1, and the DFT code"}, "caution": "The crystal's structure or ground state is in some doubt; see the notes after the results.", "structure": {"cell": {"a": 2.919}, "sites": [["Cu", "1a", 0, 0, 0], ["Zn", "1b", 0.5, 0.5, 0.5]], "relaxed_in": "r²SCAN", "starting_structure": "a measured one from the Crystallography Open Database"}, "ground_state": {"method": "r²SCAN", "program": "dft", "energy_above_hull_meV_per_atom": 2, "magnetic_order": "none"}, "notes_on_the_results": {"notes": ["No barrier is given for Cu by vacancies, since the lowest path that was found between Cu's own sites needs a hop of 2.92 Å, while Zn's lie 2.53 Å from them, so that a cycle of jumps through those, which isn't tried, may be lower. So DFT had no sound path to calculate. The search ran in the learned potential PET-MAD, in a supercell of 54 atoms that repeats every 8.8 Å, with the crystal's lattice held. The vacancy and its saddles were then relaxed again in a cell of 216 atoms (15.2 Å), whose energies are given. Energies are counted from the vacancy's lowest form. The lowest hop is one of 2.92 Å along ⟨100⟩, with its saddle at 1.28 eV. Of 2 candidate hops, 1 was followed to a saddle. As the potential relaxes them, without DFT, the hops that it followed to a saddle cross the crystal in all three directions at 1.28 eV, which fails a check and may be far off. That figure doesn't count as a value. Every barrier, place, length and energy here, but the perfect crystal's, comes from structures that the learned potential relaxed and DFT didn't. Within one search, any second potential only recalculates the energies, with no atom moved, and its figures aren't given here.", "The remaining notes are on the crystal's structure and ground state.", "Learned potentials relaxed some other structures of this formula and put them higher, and DFT didn't calculate them, so one may still be lower."]}, "run_times": {"this_calculation": ["The learned potential PET-MAD, relaxations and nudged elastic bands for a vacancy's hops, then single points of the smaller cell in PET-OMat (53 atoms, at least 1 path, minima and saddles relaxed again with 215 atoms): 92 s on 16 vCPUs (Intel Xeon)."]}}